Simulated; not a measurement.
{"formula": "ScNi2In", "space_group": "Pmma", "property": "Bader charges", "method": {"name": "r²SCAN, with Bader's analysis of the density", "program": "our DFT code", "known_error": "In our tests on over 100 crystals, our DFT code's and VASP's mean charges of an element differed by 0.01 e in the median, and by about 0.3 e at most, in perchlorates, where our DFT code's match a calculation with all the electrons."}, "notes": ["Sites are numbered by element in the order of the structure's list, and are given only where an element's atoms differ by 0.05 e or more.", "A Bader charge is not an oxidation state: in a salt it's usually smaller, and in an alloy it also counts how the atoms share the space.", "Our own script averages the atoms' charges, and gives any maximum of the density on a bond between two like atoms of a non-metal or metalloid to those atoms.", "Electrons between the atoms, as in an electride, count as an atom's unless the density has a maximum there."], "caution": "The crystal's structure or ground state is in some doubt; see the notes after the results.", "values": {"mean_charges_e": {"Sc": 1.53, "Ni": -0.57, "In": -0.39}, "charges_of_unlike_sites_e": {"Ni1": -0.47, "Ni2": -0.67}, "mean_basin_volumes_Å3": {"Sc": 11.8, "Ni": 13.9, "In": 24.9}}, "structure": {"cell": {"a": 4.871, "b": 3.923, "c": 6.757}, "sites": [["Sc", "2e", 0.25, 0, 0.2583], ["Ni", "2b", 0, 0.5, 0], ["Ni", "2e", 0.25, 0, 0.8883], ["In", "2f", 0.25, 0.5, 0.6369]], "relaxed_in": "r²SCAN", "starting_structure": "a calculated one from the Alexandria database"}, "ground_state": {"method": "r²SCAN", "program": "our DFT code", "energy_above_hull_meV_per_atom": 19, "magnetic_order": "none"}, "notes_on_the_results": {"notes": ["The remaining notes are on the crystal's structure and ground state.", "Another structure of this formula, one from the Materials Project in space group Fm-3m, lies 12 meV per atom below the crystal."]}, "run_times": {"this_property": ["Our DFT code, r²SCAN single point with Bader charges (8 atoms, 640 k-points): 35 s on 4 vCPUs (AMD EPYC)."]}}